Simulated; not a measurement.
{"formula": "LiSi2B", "space_group": "P4_2/nmc", "property": "surface energy and band edges", "of": {"face": "(0 0 1)", "termination": "Li, with Si at 0.38 Å beneath it as cut"}, "method": {"name": "r²SCAN on a slab, with HSE06 for the band edges that are marked so", "program": "dft", "known_error": "In our tests on ten faces, ionisation energies were on average 0.4 eV off in HSE06 and 0.8 in r²SCAN, and up to 1.1 and 1.7 too low (MgO), and seven faces' affinities 0.3 and 0.4 eV off on average, and up to 0.9 and 1.2; the surface energy is untested."}, "notes": ["The band edges given are the crystal's own.", "Broken Si–Si bonds may be left dangling, and a face that rebonds can have a far lower energy and other band edges.", "The surface stress is rough: in our test on one face of a metal, it went from 0.8 to 1.9 N/m with the mesh and the thickness.", "The cut breaks 34.4 Li–Si (2.72 to 2.84 Å) and 8.6 Si–Si (2.45 Å) bonds per nm², for the two new faces together.", "The slab is bare and stoichiometric. A learned potential (PET-OMat) chose its cut and starting positions, from which r²SCAN relaxed it, with its middle held. A reconstruction may have been missed.", "The remaining notes are on the crystal's structure and ground state.", "The gap in r²SCAN is typically 20 to 30% too narrow, by our tests."], "caution": "Some of these results are doubtful; see the notes after them.", "structure": {"origin_choice": 2, "cell": {"a": 6.821, "c": 8.825}, "sites": [["Li", "8g", 0.25, 0.5037, 0.077], ["Si", "8g", 0.25, 0.0692, 0.3639], ["Si", "8g", 0.25, 0.5668, 0.6203], ["B", "8f", 0.5083, 0.4917, 0.25]], "relaxed_in": "r²SCAN", "starting_structure": "a calculated one from the Materials Project", "slab": {"atoms": 96, "thickness_A": 26.5, "surface_cell": {"a": 6.82, "b": 6.82, "gamma": 90.0}}}, "values": {"surface_energy_J_per_m2": 1.56, "ionisation_energy_eV": 4.25, "electron_affinity_eV": 2.95, "ionisation_energy_hse06_eV": 4.4, "electron_affinity_hse06_eV": 2.8, "work_function_eV": 3.76, "gap_at_face_eV": 0.0, "tensile_surface_stress_averaged_over_directions_N_per_m": -0.2, "outer_atoms_move_out_from_slab_middle_A": {"Li": 0.08}}, "ground_state": {"method": "r²SCAN", "program": "dft", "energy_above_hull_meV_per_atom": 5, "magnetic_order": "none"}, "notes_on_the_results": {"notes": ["The face has states of its own at the Fermi level. Moments or a larger reconstruction could open a gap and lower the energy.", "HSE06 was run on a mesh that is coarse for a slab with no gap, so its band edges are less sure."]}, "run_times": {"this_property": ["The learned potential PET-OMat, first guess at the structure, which DFT may not use (32 atoms): 7 s on 4 vCPUs (Intel Xeon).", "The learned potential PET-OMat, screening and relaxations of candidate slabs, 4 runs: from 2.4 min (at most 128 atoms, 1 face) to 8.2 min (at most 128 atoms, 11 faces) on 16 vCPUs (AMD EPYC), summing to 19 min.", "r²SCAN relaxation in a fixed cell, 9 runs (cell with vacuum): from 21 s (64 atoms, 9 k-points, 10 steps) to 83 s (96 atoms, 30 k-points, 6 steps) on 16 vCPUs, summing to 7.3 min.", "r²SCAN single point, 14 runs: from 8 s (64 atoms, 9 k-points, cell with vacuum) to 2.0 min (96 atoms, 56 k-points, cell with vacuum) on 16 vCPUs, summing to 9.2 min.", "r²SCAN single point (32 atoms, 36 k-points): 12 s on 4 vCPUs (AMD EPYC).", "HSE06 single point with band energies (32 atoms, 32 k-points, bands at 3 k-points): 36 s on 16 vCPUs (AMD EPYC).", "r²SCAN single point with band energies, 2 runs (32 atoms, bands at 1 k-point): 8 s (3×3×3 k-mesh) and 9 s (32 k-points) on 4 vCPUs (AMD EPYC).", "HSE06 single point, 3 runs (64 atoms, cell with vacuum): from 54 s (9 k-points) to 3.4 min (6 k-points) on 16 vCPUs (AMD EPYC), summing to 5.7 min.", "Together these used 11 vCPU-hours.", "These runs were for 3 cuts of its faces together."]}}